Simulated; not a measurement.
{"formula": "K5Pb2F13", "space_group": "C2/m", "property": "refractive index and optical absorption", "method": {"name": "r²SCAN by independent particles, moved to HSE06's gap, without excitons, local fields, phonons or spin–orbit coupling", "program": "dft", "known_error": "In our tests on 54 crystals with direct gaps over 1.2 eV, it missed the refractive index measured below the gap by 3% on average, while Abbe numbers were about a quarter too high, and absorption near the edge was often only half the measured."}, "notes": ["If p, d or f levels of Pb form a band edge, spin–orbit coupling mixes them, which can brighten a weak or forbidden transition, though not one that parity forbids, and can shrink the spread between polarisations.", "The onsets rest on HSE06's gap, which is too narrow in such halides, and leave out excitons, which lower a real edge and so take back part of that error. In our tests on five, that gap lay from 1.5 eV under the measured edge of absorption to 0.3 above it.", "The remaining notes are on the crystal's structure and ground state.", "The gap of a halide in r²SCAN is typically 25 to 35% too narrow, by our tests."], "values": {"refractive_index_at_long_wavelengths": 1.47, "electronic_permittivity": 2.16, "refractive_index_at_589_nm": 1.48, "birefringence_at_long_wavelengths": 0.008, "birefringence_at_589_nm": 0.008, "abbe_number": 47, "onset_of_direct_absorption_at_1_per_μm_eV": 5.36, "onset_above_band_gap_eV": 0.41, "onset_of_direct_absorption_at_10_per_μm_eV": 5.65, "direct_absorption_at_589_nm_per_μm": 0, "efficiency_of_an_ideal_solar_cell_0.5_μm_thick_by_direct_absorption_percent": 0.0}, "structure": {"cell": {"a": 12.596, "b": 6.111, "c": 9.145, "beta": 96.8}, "sites": [["K", "2a", 0, 0, 0], ["K", "4i", 0.1527, 0, 0.4291], ["K", "4i", 0.2802, 0, 0.8458], ["Pb", "4i", 0.4255, 0, 0.2629], ["F", "2d", 0, 0.5, 0.5], ["F", "8j", 0.0515, 0.2767, 0.2499], ["F", "8j", 0.1347, 0.2898, 0.9148], ["F", "8j", 0.1762, 0.2797, 0.6415]], "relaxed_in": "r²SCAN", "starting_structure": "a guess, made by putting other elements into another crystal's structure, and relaxing or resizing it with learned potentials"}, "ground_state": {"method": "r²SCAN", "program": "dft", "energy_above_hull_meV_per_atom": 1, "magnetic_order": "none"}, "notes_on_the_results": {"notes": ["Every transition is moved up by 1.42 eV, which makes the least direct gap 4.96 eV, as in HSE06. That is also its band gap, to within 0.02 eV.", "The transition across r²SCAN's least direct gap, at Γ, is weak: its Kane energy 2|p|²/m is 0.02 eV, as a mean over polarisations. That is summed over the 2 transitions within about 0.03 eV of the lowest. The first transition at that point whose mean Kane energy is 1 eV or more lies 2.62 eV higher.", "Direct absorption that is under 1 per μm, but can still matter in a thick piece, begins at the least direct gap of 4.96 eV.", "Some polarisation reaches 1 per μm at 5.33 eV, and at 5.44 eV all of them do, a spread of 0.11 eV. The first polarisation lies along b and the last at 25° from a, 90° apart.", "Up to 12 eV, the mean ε₂, smoothed by 0.1 eV, has peaks of 1.1 at 6.5 eV, 3.4 at 8.1 eV and 2.4 at 8.6 eV."]}, "run_times": {"this_property": ["HSE06 single point with band energies (20 atoms, 18 k-points, bands at 4 k-points): 23 s on 16 vCPUs (Intel Xeon).", "r²SCAN single point with independent-particle optics (20 atoms, 60 k-points, 152 bands, k·p interpolation between the k-points): 2.4 min on 4 vCPUs (Intel Xeon).", "r²SCAN single point with independent-particle optics (20 atoms, 60 k-points, 1 k-point for the optics, 39 empty bands): 51 s on 4 vCPUs (Intel Xeon).", "Together these used 19 vCPU-minutes."]}}